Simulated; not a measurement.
{"formula": "Y2RhPt5", "space_group": "Pbam", "property": "electric field gradients and quadrupole couplings", "method": {"name": "r²SCAN", "program": "dft", "known_error": "These runs use's own PAW data, which differ from the ground state's."}, "notes": ["The gradients are for atoms at rest. Vzz is the tensor's principal value of largest size. A site's number counts its element's sites in the structure's order.", "Spin–orbit coupling is left out, which can move the gradients at and beside Pt. In our tests it moved some heavy elements' by next to nothing, and Bi's in Bi₂Se₃ by over half."], "caution": "Some of these results are doubtful; see the notes after them.", "values": {"sites": {"Y": {"Vzz_1e21_V_per_m2": -0.6, "asymmetry": 0.14}, "Rh": {"Vzz_1e21_V_per_m2": -2.7, "asymmetry": 0.07}, "Pt1": {"Vzz_1e21_V_per_m2": -10.7, "asymmetry": 0.44, "Vzz_axis": "at 45° to its shortest bond (to Pt)"}, "Pt2": {"Vzz_1e21_V_per_m2": -10.4, "asymmetry": 0.17, "Vzz_axis": "along c"}, "Pt3": {"Vzz_1e21_V_per_m2": -10.4, "asymmetry": 0.1, "Vzz_axis": "at 45° to its shortest bond (to Pt)"}}}, "structure": {"cell": {"a": 5.78, "b": 11.572, "c": 4.069}, "sites": [["Y", "4g", 0.2449, 0.1237, 0], ["Rh", "2b", 0, 0, 0.5], ["Pt", "2d", 0, 0.5, 0.5], ["Pt", "4g", 0.2484, 0.376, 0], ["Pt", "4h", 0.0034, 0.7506, 0.5]], "relaxed_in": "r²SCAN", "starting_structure": "a calculated one from the Alexandria database"}, "ground_state": {"method": "r²SCAN", "program": "dft", "energy_above_hull_meV_per_atom": 18, "magnetic_order": "none"}, "notes_on_the_results": {"notes": ["By Löwdin's projections in the DFT code, Pt1's d orbitals hold 8.99 electrons, and dxy + dx²−y² − (dxz + dyz)/2 − dz² is +0.06, with z along the axis of Vzz; Pt2's d orbitals hold 8.99 electrons, and dxy + dx²−y² − (dxz + dyz)/2 − dz² is +0.07, with z along the axis of Vzz; Pt3's d orbitals hold 9.00 electrons, and dxy + dx²−y² − (dxz + dyz)/2 − dz² is +0.07, with z along the axis of Vzz. These counts move charge from anions to cations, so they compare only between sites with like neighbours, and to about 0.03 electron. A positive imbalance makes Vzz more positive, but uneven p orbitals, which aren't counted, often outweigh it.", "The gradient at Pt1, Pt2 and Pt3 is what is left of large parts that cancel.", "At Y and Rh, a coarser mesh of k-points may change the gradient by up to a quarter, or by 0.04 × 10²¹ V/m² where it is small.", "We haven't compared a gradient at Pt1, Pt2 and Pt3 with measurement, so the known error doesn't cover it."]}, "run_times": {"this_property": ["r²SCAN single point with electric field gradients (16 atoms, 704 k-points): 61 s on 4 vCPUs (AMD EPYC).", "r²SCAN single point with electric field gradients on a coarser k-mesh as a check (16 atoms, 324 k-points): 43 s on 4 vCPUs (Intel Xeon).", "r²SCAN single point (16 atoms, 324 k-points): 15 s on 16 vCPUs (AMD EPYC).", "Together these used 11 vCPU-minutes."]}}